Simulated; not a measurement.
{"material": "amorphous N₅₅Si₄₅ at 2.805 g/cm³", "nominal_atomic_percent": {"N": 55.0, "Si": 45.0}, "how_its_cells_were_made": "Learned potentials (NEPs) cooled 6 melts of about 100 atoms (starting temperature 4600 to 5300 K) at 9.3 to 35 K/ps, at the stated density. Of several coolings of each, the amorphous one of lowest energy was annealed by the learned potential PET-MAD. The amorphous ones were 2 from NEP89 and 3 from the NEP fitted to PBEsol. VASP, in r²SCAN+rVV10 without spin, then relaxed each glass's atoms at 0 K. Springs hindered gas molecules from forming while it was hot. The density is an input. So fast a quench leaves far more dangling bonds than a real film has, and the composition may really crystallise or unmix.", "remarks": ["Some of these results are doubtful; see the notes after them."], "cell": "Number 5 of 5. One cell's values scatter about the glass's.", "atoms_in_the_cell": {"N": 56, "Si": 46}, "structure": {"method": "A learned potential's quench, last relaxed in r²SCAN+rVV10 by our DFT code.", "cubic_cell_side_angstrom": 10.712, "positions_angstrom": {"N": [[2.65, 6.26, 0.26], [9.76, 4.87, 7.34], [8.44, 8.06, 0.04], [6.53, 10.32, 3.6], [1.76, 2.05, 2.74], [4.13, 0.3, 7.43], [6.68, 6.23, 9.35], [0.61, 10.66, 5.64], [9.94, 0.46, 0.08], [3.82, 3.83, 1.77], [6.15, 4.81, 4.63], [8.7, 6.07, 4.96], [8.79, 1.02, 4.71], [8.12, 7.59, 7.83], [9.96, 3.38, 5.45], [10.34, 10.63, 2.85], [5.96, 6.37, 6.55], [1.46, 0.11, 8.9], [1.43, 4.95, 8.75], [3.31, 8.82, 0.94], [9.81, 6.23, 9.92], [4.2, 0.14, 9.97], [9.36, 8.77, 5.08], [10.71, 2.51, 8.49], [0.59, 5.92, 4.71], [2.48, 7.57, 8.83], [3.42, 5.64, 5.34], [2.94, 2.5, 8.76], [1.85, 0.24, 0.87], [6.99, 10.65, 6.44], [0.03, 7.32, 7.47], [9.54, 10.04, 7.62], [8.44, 2.81, 10.41], [5.76, 8.89, 8.46], [0.68, 2.95, 0.11], [9.71, 2.97, 2.41], [2.15, 9.77, 3.37], [2.08, 8.11, 5.74], [4.19, 5.02, 8.87], [8.31, 2.14, 7.67], [1.28, 4.8, 2.16], [4.67, 8.36, 3.14], [6.94, 7.56, 4.01], [2.28, 6.93, 3.01], [6.84, 3.73, 2.1], [4.53, 3.42, 6.44], [7.0, 0.55, 9.06], [4.94, 6.01, 1.95], [5.92, 3.26, 9.0], [6.18, 2.09, 4.56], [0.62, 8.55, 0.08], [4.43, 0.92, 1.97], [7.7, 1.16, 1.81], [4.88, 9.42, 5.65], [9.93, 7.08, 2.4], [6.19, 9.89, 0.71]], "Si": [[8.16, 2.79, 1.44], [3.14, 0.75, 8.76], [9.92, 10.43, 4.59], [6.13, 0.36, 2.05], [5.43, 4.48, 1.36], [1.98, 9.73, 5.1], [10.02, 5.14, 5.61], [6.99, 6.18, 5.16], [6.41, 7.29, 7.95], [7.11, 0.68, 4.86], [10.0, 7.49, 0.51], [9.04, 0.01, 1.6], [0.7, 3.21, 1.85], [8.27, 6.92, 9.47], [4.34, 3.4, 8.16], [1.54, 8.16, 7.42], [0.73, 10.33, 10.46], [5.85, 7.35, 2.37], [8.89, 7.49, 3.96], [5.7, 4.85, 9.77], [0.62, 6.14, 2.98], [8.11, 0.4, 7.66], [5.73, 8.98, 4.27], [10.04, 2.13, 10.11], [3.78, 0.16, 5.73], [10.64, 5.83, 8.44], [9.38, 8.36, 6.96], [5.53, 9.96, 7.12], [1.4, 3.27, 9.22], [7.46, 8.8, 1.21], [4.85, 5.06, 5.82], [9.68, 3.13, 7.22], [2.78, 5.88, 9.28], [2.98, 5.46, 1.82], [3.06, 8.48, 2.62], [3.54, 10.59, 0.81], [9.13, 2.68, 4.12], [2.23, 6.6, 4.89], [2.28, 7.91, 10.58], [3.52, 2.39, 2.73], [5.82, 10.19, 9.75], [6.94, 3.49, 3.87], [4.49, 2.3, 5.02], [1.3, 0.35, 2.5], [0.57, 10.28, 7.43], [7.31, 2.29, 9.12]]}}, "density": {"method": "It's an input.", "g_per_cm3": 2.81}, "pressure": {"method": "The static pressure at that density, in r²SCAN+rVV10 by our DFT code.", "known_error": "It was within 1.5 GPa of VASP's in 19 films. It depends on the quench, and isn't a prediction of a deposited film's stress.", "gpa": -7.7}, "thermal_conductivity": {"method": "Calculated by the harmonic theory of Allen and Feldman, in r²SCAN+rVV10 without spin, by our plane-wave PAW DFT code. That relaxed the cell's atoms again at its volume, to 0.003 eV/Å, and found its force constants by perturbation theory, at 500 eV and the k-point (¼, ¼, ¼). They were interpolated to 4×4×4 wavevectors, with the long-ranged forces of the Born charges. A mode's diffusivity sums its couplings to the others by the heat flux, and we gave that sum's delta function a Gaussian's standard deviation of 1.7 meV, which is four spacings of the lower half of the modes. The modes have Bose–Einstein statistics, and the structure is frozen at every temperature. Anharmonicity, the long free paths of sound waves, any electrons' heat and a film's interfaces are left out.", "known_error": "It failed its check, and can read far too low. For 17 films of silicon nitride, silicon and carbon at room temperature, it gave a median 0.7 of the measured value, and 0.4 to 1.0 for eight in ten. It told them apart no better than one constant does. Hydrogenated silicon came out at a third of the measured value, and a bulk diamond-like carbon at under a tenth. Three carbon films read 0.8 to 1.5 at room temperature, and 0.4 to 0.9 at 100 K.", "cautions": ["Some of these results are doubtful; see the notes after them."], "at_300_k_w_per_m_k": 1.46, "along_x_y_and_z_at_300_k_w_per_m_k": [1.56, 1.37, 1.44], "by_temperature_w_per_m_k": {"100 K": 0.551, "150 K": 0.881, "200 K": 1.13, "250 K": 1.32, "300 K": 1.46, "400 K": 1.64, "500 K": 1.74, "600 K": 1.81}, "notes_on_the_results": {"cautions": ["In this cell, halving or doubling the Gaussian changes the value at 300 K by 13%.", "In this cell, halving or doubling the Gaussian changes the value at 100 K by 28%."]}}, "dielectric_response": {"method": "Perturbation theory in r²SCAN+rVV10 by our DFT code, on a shifted 2×2×2 mesh, with the ions' part from the harmonic modes at Γ. One soft mode can dominate that part in a cell.", "known_error": "These weren't checked against measurements, and defect levels in a quenched cell's gap can inflate them. In 16 cells the electronic constant was a median 7% above that of a method in VASP, and the static one 11%.", "electronic_dielectric_constant": 4.42, "static_dielectric_constant": 8.32, "mean_born_charges_e": {"N": -2.53, "Si": 3.08}}, "notes_on_the_results": {"remarks": ["1 of the 6 melts ended with crystallites or stacked layers, and is left out."]}, "run_times": ["r²SCAN+rVV10 relaxation, perturbation theory with a field and Allen–Feldman sums in our DFT code (102 atoms): 594 s on 16 vCPUs (AMD EPYC)."]}